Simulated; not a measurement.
{"step": "H in the O vacancy → the vacancy + H on a nearby anion, in a cell of charge +1", "site": "a vacancy of O", "place": "2.0 Å into the amorphous Al₂O₃ from interface 1, amorphous InGaZnO₄ under amorphous Al₂O₃", "stack": "amorphous Al₂O₃ on amorphous InGaZnO₄", "series": ["the reactions of one O vacancy (at O122, a vacancy of O) in a stack of amorphous Al₂O₃ on amorphous InGaZnO₄, by the reagent", "the step H in the O vacancy → the vacancy + H on a nearby anion, in a cell of charge +1, at the O vacancy of amorphous Al₂O₃ in a stack of amorphous Al₂O₃ on amorphous InGaZnO₄, by its depth at interface 1, amorphous InGaZnO₄ under amorphous Al₂O₃", "H in the O vacancy → the vacancy + H on a nearby anion, in a cell of charge +1, at the vacancy that O122 leaves in a stack of amorphous Al₂O₃ on amorphous InGa₃Zn₂O₈, and in stacks made from the same glass, by the channel's share of In among In and Ga"], "model": "The clean cell has 270 atoms and is 11.0 × 11.0 Å in the plane. It repeats 14 Å of amorphous InGaZnO₄ and 11 Å of amorphous Al₂O₃, with no vacuum. The periodic stack has 14 Å of amorphous InGaZnO₄ and 11 Å of amorphous Al₂O₃, with two abrupt interfaces and no hydrogen. Both glasses were melted and quenched together, with walls to keep their cations from mixing, on the learned potential NEP89, and then annealed on the learned potential PET-MAD, while a restraint kept the layers from polarising along the normal. This one was chosen from 8 that r²SCAN relaxed, by their energies, gaps, built-in fields and odd coordinations. r²SCAN aged it by keeping whichever of 630 local disturbances lowered it, and relaxed its atoms and its period at a fixed area. The disorder of so small a cell leaves a built-in field of about 0.4 V/nm in the amorphous InGaZnO₄, in r²SCAN. It is one model of many possible local structures.", "method": "Plane-wave PAW DFT in our DFT code, with waves that fade out about a cutoff of 510 eV and end at 561, the one k-point (¼, ¼, ¼) and 0.01 eV of Gaussian smearing. A model of springs sketched routes for this step, with its possible partners and the sides from which they meet. A learned potential followed those, and proposed 4 routes. The meta-GGA r²SCAN took a single point at each one's top, and relaxed the ends of the lowest 3, with all atoms free in a fixed lattice. It ran a climbing-image nudged elastic band of five inner images on 1 of them. The screened hybrid HSE06 then relaxed that route's ends and band again. The values in the double range-separated hybrid HISS are single points on HSE06's structures. A charge's periodic images are removed by this study's own solution of Komsa and Pasquarello's model for layered dielectrics. A band edge is the bulk's in the same functional, lined up by the potential in its layer. Every functional's start, top and end were solved with a search for lower electronic states. This is one step at one site of one model, and another mechanism can be lower. The energies have no vibrations, tunnelling or temperature.", "known_errors": "Against 10 measured activation energies of H₂'s reaction with dangling bonds and of the H's loss, with zero-point terms, HSE06 was 0.35 eV off on average (16% of their size). That missed our marks, but beat predicting no change between like cases. The others' mean misses were: HISS 0.36 eV (17%), r²SCAN 0.39 eV (18%). At the Si and Ge of a channel, its barriers counted from H₂ in the gas were on average 0.33 eV too low (21%), and its energies to free an H atom 0.48 eV too high (18%). Some of the measured barriers count from H₂ dissolved in the oxide, which could move that first error by 0.1 eV (6%) either way. Those are all in Si, SiGe, SiC or SiO₂, and no other material's, passivant's or step's energy was checked. In 162 cases drawn at random, a wider search from another seed found a top over 0.1 eV lower in r²SCAN for 11, by up to 1.05 eV (65% of its barrier). In 124 cases, VASP's r²SCAN barrier on the same structures differed by 0.01 eV on average (0.9%).", "notes": ["In r²SCAN another route's end, with the products placed otherwise, lies 1.34 eV under this one's, so the barrier from there is that much higher.", "The two paths differ in whether In25–Al183 and Zn44–O104 change, so some of the functionals' spread may come from that."], "conventions": "The reaction energy is the end's less the start's. Each is this route's own local minimum, with the reactants or the products side by side, and their lowest form can lie well under it. Atoms keep their numbers in the clean stack, but for added ones and the site's own H, which follow those, and z runs across the layers. Each near atom is given in one periodic image, so a bond may cross the cell's edge. An IAO charge is an atom's charge in our DFT code's intrinsic atomic orbitals. This thin cell's gap is wider than the bulk's, so it can hold a carrier on atoms that it would leave in a thick layer.", "bonds_in_HSE06": {"broken": ["Zn44–O264", "Al178–H271", "Al183–H271"], "formed": ["In25–Al183", "In31–O106", "Zn44–O104", "O225–H271"]}, "barrier_eV": {"HSE06": 2.25, "HISS": 2.57, "r²SCAN": 2.28}, "reverse_barrier_eV": {"HSE06": 0.98, "HISS": 1.08, "r²SCAN": 0.87}, "reaction_energy_eV": {"HSE06": 1.28, "HISS": 1.49, "r²SCAN": 1.41}, "agreement_of_the_functionals": {"spread_of_the_barrier": "0.32 eV, or 14% of HSE06's barrier", "all_give_the_reaction_energy_one_sign": true}, "paths": {"HSE06": {"distance_along_it_angstrom": [0.0, 0.76, 1.52, 2.06, 2.63, 3.25, 3.79], "uncorrected_energy_eV": [0.0, 0.6, 2.25, 1.83, 1.55, 1.37, 1.3], "lengths_angstrom": {"In25–Al183": [3.61, 3.46, 3.39, 3.31, 3.16, 3.06, 3.04], "In25–H271": [2.68, 2.43, 2.29, 2.38, 2.47, 2.49, 2.46], "In31–O106": [2.88, 2.74, 2.71, 2.66, 2.58, 2.49, 2.46], "Zn44–O104": [2.62, 2.69, 2.7, 2.71, 2.65, 2.36, 2.22], "Zn44–O264": [2.21, 2.12, 2.13, 2.18, 2.32, 2.8, 3.11], "Al178–H271": [1.75, 1.81, 2.15, 2.41, 2.57, 2.6, 2.58], "Al183–H271": [1.76, 2.07, 2.61, 3.07, 3.49, 3.74, 3.81], "O225–H271": [2.7, 2.13, 1.26, 1.0, 0.97, 0.99, 1.01]}}, "r²SCAN": {"distance_along_it_angstrom": [0.0, 0.54, 1.1, 1.66, 2.42, 3.13, 3.77], "uncorrected_energy_eV": [0.0, 0.14, 1.15, 2.28, 1.81, 1.52, 1.44], "lengths_angstrom": {"In25–H271": [2.71, 2.56, 2.37, 2.29, 2.41, 2.47, 2.46], "In31–O106": [2.83, 2.73, 2.69, 2.66, 2.58, 2.51, 2.46], "Zn44–O264": [2.26, 2.16, 2.13, 2.14, 2.26, 2.73, 3.1], "Al178–H271": [1.76, 1.79, 1.86, 2.16, 2.5, 2.6, 2.59], "Al183–H271": [1.75, 1.83, 2.28, 2.66, 3.3, 3.7, 3.82], "O225–H271": [2.7, 2.44, 1.89, 1.25, 0.99, 0.99, 1.01]}}}, "hydrogen's_vibrations_in_r²SCAN": {"moving_atoms_with_all_others_held": ["H271"], "harmonic_modes_per_cm": {"start": [806, 1139, 1543], "top": ["1281i", 1048, 1174], "end": [1079, 1321, 2670]}, "zero_point_energy_to_add_eV": {"barrier": {"H": -0.078, "D": -0.055}, "reverse_barrier": {"H": -0.177, "D": -0.125}, "reaction_energy": {"H": 0.098, "D": 0.069}}}, "rates": {"about": "Estimates as (kT/h) exp(−barrier/kT), with any zero-point term above, and with no entropy or tunnelling. They are for atoms that already lie as at that end, so the supply of a reactant isn't in them. A barrier under 0.15 eV has none, nor has a path with no top between its ends, or an end that is held or that lies over a dip. The isotope ratio is from the harmonic partition functions of the modes above. An error of 0.1 eV is a factor of 18 at 125 °C, and of 6 at 400 °C.", "forward at 125 °C": {"log10_per_second": {"HSE06": -14.6, "HISS": -18.6, "r²SCAN": -15.0}, "spread_in_decades": 4.0, "rate_over_that_with_D_for_every_moving_H": 2.1}, "forward at 400 °C": {"log10_per_second": {"HSE06": -3.1, "HISS": -5.5, "r²SCAN": -3.3}, "spread_in_decades": 2.4, "rate_over_that_with_D_for_every_moving_H": 1.7}, "reverse at 125 °C": {"log10_per_second": {"HSE06": 2.8, "HISS": 1.5, "r²SCAN": 4.1}, "spread_in_decades": 2.6, "rate_over_that_with_D_for_every_moving_H": 4.5}, "reverse at 400 °C": {"log10_per_second": {"HSE06": 7.1, "HISS": 6.4, "r²SCAN": 8.0}, "spread_in_decades": 1.6, "rate_over_that_with_D_for_every_moving_H": 2.4}}, "electrons_in_HSE06": {"gap of amorphous InGaZnO₄, eV": 2.62, "start": {"iao_charges": {"H271": -0.27, "Al183": 1.28, "Al178": 1.3, "In25": 1.29, "O225": -0.82}}, "top": {"iao_charges": {"H271": 0.18, "Al183": 1.08, "Al178": 1.06, "In25": 1.25, "O225": -0.76}, "localised orbitals over the valence edge of amorphous InGaZnO₄": [{"eV": 1.0, "spin": "both", "filling": 1.0, "largest_shares": {"H271": 0.26, "Al183": 0.13, "Al178": 0.12, "O225": 0.12}}]}, "end": {"iao_charges": {"H271": 0.37, "Al183": 1.05, "Al178": 1.1, "In25": 1.03, "O225": -0.71}, "localised orbitals over the valence edge of amorphous InGaZnO₄": [{"eV": 1.29, "spin": "both", "filling": 1.0, "largest_shares": {"Al183": 0.19, "Al178": 0.17, "In25": 0.15, "O199": 0.06}}, {"eV": 5.09, "spin": "both", "filling": 0.0, "largest_shares": {"In25": 0.11, "Al178": 0.05, "In39": 0.04, "Al183": 0.04}}]}}, "ends_in_HSE06": {"start": [{"atom": "H271", "bonds_angstrom": {"Al178": 1.754, "Al183": 1.759}, "bond_angles_degrees": [121.0]}, {"atom": "Al183", "bonds_angstrom": {"O205": 1.723, "O199": 1.736, "O220": 1.741, "H271": 1.759}, "bond_angles_degrees": [96.4, 98.7, 107.7, 111.4, 112.6, 128.2]}, {"atom": "Al178", "bonds_angstrom": {"O262": 1.72, "O264": 1.733, "O101": 1.74, "H271": 1.754}, "bond_angles_degrees": [101.1, 104.8, 105.5, 107.0, 111.0, 125.8]}, {"atom": "In25", "bonds_angstrom": {"O106": 2.097, "O117": 2.104, "O225": 2.138, "O229": 2.155}, "bond_angles_degrees": [87.2, 91.1, 107.4, 115.3, 121.3, 131.0]}, {"atom": "O225", "bonds_angstrom": {"Al146": 1.843, "Ga7": 1.87, "In25": 2.138}, "bond_angles_degrees": [107.1, 120.3, 126.7]}], "end": [{"atom": "H271", "bonds_angstrom": {"O225": 1.011}}, {"atom": "Al183", "bonds_angstrom": {"O205": 1.732, "O220": 1.749, "O199": 1.771, "Al178": 2.765, "In25": 3.045}}, {"atom": "Al178", "bonds_angstrom": {"O264": 1.75, "O262": 1.753, "O101": 1.774, "Al183": 2.765}, "bond_angles_degrees": [97.9, 99.8, 105.1, 110.1, 117.9, 126.7]}, {"atom": "In25", "bonds_angstrom": {"O106": 2.153, "O117": 2.164, "O229": 2.242, "O225": 2.398, "Al183": 3.045}}, {"atom": "O225", "bonds_angstrom": {"H271": 1.011, "Ga7": 1.921, "Al146": 1.933, "In25": 2.398}, "bond_angles_degrees": [81.6, 100.8, 109.1, 113.9, 115.4, 126.5]}]}, "near_atoms_in_HSE06_angstrom": {"start": {"H271": [-0.68, 0.7, 0.77], "O225": [1.13, -0.54, -0.81], "Al178": [-2.27, 0.33, 0.14], "In25": [1.22, 1.6, -0.9], "Al146": [1.53, -1.6, 0.64], "O115": [-0.17, -2.3, 0.81], "O264": [-2.04, -0.37, -1.43], "Al183": [-0.49, 1.59, 2.28], "Ga7": [1.44, -1.56, -2.34], "O262": [-2.81, -0.85, 1.27], "O106": [-0.51, 2.54, -1.62], "Ga14": [-1.64, -2.13, -1.77], "O229": [2.2, 2.28, 0.9], "O220": [0.97, 1.18, 3.12], "O133": [3.2, -0.93, 0.79], "O101": [-3.02, 1.88, -0.15], "O205": [-0.29, 3.17, 1.62], "O84": [-0.01, -2.79, -2.27], "O199": [-1.89, 0.93, 3.07], "O117": [1.89, 1.53, -2.89], "O113": [1.87, -3.33, 0.14], "O119": [3.19, -2.24, -2.04], "O134": [1.15, 4.22, -0.73], "Zn44": [-3.31, -0.25, -3.24], "Ga8": [3.71, 1.72, -2.58], "O204": [3.62, 2.91, -1.21], "In31": [0.97, 3.36, -3.95], "O104": [-2.6, -0.18, -5.75]}, "top, those over 0.1 Å from the start": {"H271": [0.0, 0.0, 0.0], "O225": [0.99, -0.47, -0.62], "Al178": [-2.12, 0.33, 0.12], "In25": [1.19, 1.76, -0.85], "Al146": [1.55, -1.64, 0.83], "Al183": [-0.43, 1.47, 2.11], "O106": [-0.51, 2.6, -1.76], "O119": [3.12, -2.2, -1.96]}, "end, those over 0.1 Å from the start": {"H271": [0.09, -0.67, -0.87], "O225": [1.09, -0.74, -0.82], "Al178": [-1.97, 0.42, 0.26], "In25": [0.89, 1.64, -0.61], "Al146": [1.59, -1.67, 0.79], "O264": [-1.44, -0.41, -1.19], "Al183": [-0.35, 1.59, 2.17], "Ga7": [1.46, -1.72, -2.43], "O106": [-0.56, 2.65, -1.85], "O229": [2.3, 2.34, 0.98], "O205": [-0.19, 3.24, 1.67], "O199": [-1.77, 0.95, 3.0], "O117": [1.77, 1.5, -2.59], "Zn44": [-3.44, -0.28, -3.57], "Ga8": [3.6, 1.69, -2.46], "O204": [3.74, 2.98, -1.21], "In31": [0.85, 3.23, -3.78], "O104": [-2.72, -0.23, -5.67]}}, "run_times": ["r²SCAN relaxation in our DFT code (270 atoms): 71 s on 16 vCPUs (AMD EPYC).", "r²SCAN single point with a search for lower states in our DFT code, 4 runs (270 atoms): 126 to 148 s each on 16 vCPUs (AMD EPYC).", "sketches of the reaction's routes from a model of springs: 3 s on 2 vCPUs (AMD EPYC).", "searches for saddles and their ends with a learned potential, and not DFT (270 atoms): 40 s on one shared H100.", "r²SCAN single point in our DFT code, 4 runs (270 atoms): 37 to 52 s each on 16 vCPUs (AMD EPYC).", "r²SCAN relaxation of a reaction's end in our DFT code, 6 runs (270 atoms): 83 to 227 s each on 16 vCPUs (AMD EPYC).", "r²SCAN elastic band in our DFT code (270 atoms): 580 s on 16 vCPUs (AMD EPYC).", "HSE06 relaxation in our DFT code (270 atoms): 19 s on one H200.", "HSE06 single point with a search for lower states in our DFT code, 3 runs (270 atoms): 35 to 43 s each on one H200.", "HSE06 relaxation of a reaction's end in our DFT code, 2 runs (270 atoms): 16 to 17 s each on one H200.", "HSE06 elastic band in our DFT code (270 atoms): 102 s on one H100.", "HSE06 single point with a search for lower states in our DFT code (270 atoms): 41 s on one H100.", "HISS single point with a search for lower states in our DFT code, 3 runs (270 atoms): 57 to 64 s each on one H100.", "HISS single point with a search for lower states in our DFT code (270 atoms): 54 s on one H200.", "r²SCAN displacements of hydrogen in our DFT code, 3 runs (270 atoms): 155 to 190 s each on 16 vCPUs (AMD EPYC)."]}